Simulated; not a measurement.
{"formula": "Ag8SeF6", "space_group": "R-3", "property": "Bader charges", "method": {"name": "r²SCAN, with Bader's analysis of the density", "program": "our DFT code", "known_error": "In our tests on over 100 crystals, our DFT code's and VASP's mean charges of an element differed by 0.01 e in the median, and by about 0.3 e at most, in perchlorates, where our DFT code's match a calculation with all the electrons."}, "notes": ["A Bader charge is not an oxidation state: in a salt it's usually smaller, and in an alloy it also counts how the atoms share the space.", "Our own script averages the atoms' charges, and gives any maximum of the density on a bond between two like atoms of a non-metal or metalloid to those atoms.", "The remaining notes are on the crystal's structure and ground state.", "r²SCAN puts Cu's and Ag's filled d levels too high, so such a compound's gap is typically 1 to 2 eV too narrow, and can close."], "values": {"mean_charges_e": {"Ag": 0.61, "Se": -0.43, "F": -0.75}, "mean_basin_volumes_Å3": {"Ag": 18.5, "Se": 20.3, "F": 12.9}}, "structure": {"cell": {"a": 9.432, "c": 9.549}, "sites": [["Ag", "6c", 0, 0, 0.3421], ["Ag", "18f", 0.0204, 0.2363, 0.1466], ["Se", "3a", 0, 0, 0], ["F", "18f", 0.0307, 0.2533, 0.6189]], "relaxed_in": "r²SCAN", "starting_structure": "a calculated one from the Alexandria database"}, "ground_state": {"method": "r²SCAN", "program": "our DFT code", "energy_above_hull_meV_per_atom": 20, "magnetic_order": "none"}, "run_times": {"this_property": ["Our DFT code, r²SCAN single point with Bader charges (15 atoms, 432 k-points): 14 s on 16 vCPUs (AMD EPYC)."]}}